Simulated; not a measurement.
{"material": "amorphous Ti₀.₈Ga₀.₂O₁.₉ on GaAs", "family": "amorphous insulators on silicon, germanium and other cubic channels", "design": {"channel": "GaAs", "host": "Ti", "guest": "Ga", "share": 0.2, "nitrogen": 0}, "what": "one periodic stack of amorphous Ti₀.₈Ga₀.₂O₁.₉ and GaAs(001), with two interfaces", "formula": "Ga58Ti40As40O107", "method": "A stack is periodic, with two abrupt interfaces on GaAs(001), and has no native oxide, interlayer, hydrogen or fixed charge. Both of the channel's faces end in Ga. The insulator has just enough extra anions to take the electrons of the faces' cut bonds. The insulator was melted and quenched between the faces by the learned potential PET-MAD, with every mass set to 25 u, under restraints that keep the channel whole, its back bonds free of anions, the anions apart and the film unpolarised. Then r²SCAN relaxed it for up to about eight steps at one k-point, with the channel's inner planes held, and lined up the two sides by the potentials at their atoms. The insulator's edges are medians over 6 cells of the glass alone, which PET-MAD quenched and r²SCAN relaxed. They are from PBE0 with 1/ε∞ of exact exchange, in one snapshot of PET-MAD's zero-point and 300 K vibrations. The channel's edges are HSE06's at r²SCAN's lattice, with the valence edge raised as spin–orbit coupling raises r²SCAN's. The code is our DFT code, but for the channel's lattice and spin–orbit shift and the glass's ε∞, which are VASP's.", "check_against_measurements": {"summary": "This method failed its check, against internal photoemission from one group on 12 channels and photoemission from seven groups on silicon. Between channels, a change in the insulator's conduction edge over the channel's valence edge was 0.68 eV off (root mean square), where 0.5 was allowed and predicting no change gives 0.70. A change of insulator was 0.69 eV off for electrons, against 0.64, and 0.87 for holes, against 0.92. Without silica, both were about twice as far off as predicting no change. Against internal photoemission, the conduction edges of insulators other than silica lay 0.5 eV too low on silicon, on average, and 0.5 eV too high on germanium. Barriers for holes were 0.7 eV too high on average, and Al₂O₃'s and HfO₂'s on silicon 0.9 to 2.3 eV too high. Nine of the alloy channels weren't compared, SiGe among them. The channel's gap, which the barrier for electrons subtracts, is unchecked, as are the density, the permittivity and the bonds.", "properties": {}}, "caveats": ["The potential feels no long-range field, and it sets where the ions near the interface end up, and so the interface's dipole. Melting eight pairs again in r²SCAN moved their mean barriers by up to 0.7 eV, and the standard errors leave that out.", "A stack has a gap if r²SCAN gives it over 0.3 eV at its one k-point. The others are averaged in, and the mean is unsound if they are the majority.", "By our own rule, a cell is partly crystallised if its cations' strongest Bragg peak is over half a perfect crystal's. Glassy ones have 0.15 to 0.4 of it, and some lie between.", "The hybrid's gaps of these glasses can miss those of real films by about 2 eV either way. Silica's is 9.9 eV against a measured 8.9 (Afanas'ev and Stesmans, 2000)."], "this_stack": {"electron_barrier_ev": 0.873, "hole_barrier_ev": 2.729, "r2scan_gap_at_one_k_point_ev": 1.281}, "mean_of_all_stacks": {"electron_barrier_ev": 0.696, "hole_barrier_ev": 2.906, "percent_with_a_gap": 90.0}, "partly_crystallised": false, "strongest_bragg_peak_of_the_cations": 0.191, "mean_atom_of_the_channel_faces": {"bonds_to_insulator_anions": 2.125, "bonds_to_insulator_cations": 0.188, "bonds_along_the_face": 0.0, "share_with_under_four_bonds": 0.0}, "largest_force_left_ev_angstrom": 0.069, "quench_ps": 13.8, "structure_from_learned_potential": {"lattice_angstrom": [[11.336, 0.0, 0.0], [0.0, 11.336, 0.0], [0.0, 0.0, 34.292]], "sites_fractional": [["Ga", 0.9833, 0.9586, 0.4223], ["Ga", 0.2759, 0.2733, 0.4137], ["Ga", 0.0073, 0.5175, 0.4023], ["Ga", 0.2211, 0.7241, 0.407], ["Ga", 0.5151, 0.0392, 0.4213], ["Ga", 0.7317, 0.23, 0.4128], ["Ga", 0.4948, 0.469, 0.4149], ["Ga", 0.7644, 0.752, 0.4135], ["As", 0.1261, 0.3687, 0.3723], ["As", 0.3807, 0.13, 0.3723], ["As", 0.1191, 0.8769, 0.3715], ["As", 0.3805, 0.6179, 0.3745], ["As", 0.6261, 0.3683, 0.3701], ["As", 0.8771, 0.1108, 0.3774], ["As", 0.6215, 0.8809, 0.3793], ["As", 0.8677, 0.6295, 0.3647], ["Ga", 0.9955, 0.2406, 0.3328], ["Ga", 0.2511, 0.0034, 0.3319], ["Ga", 0.0006, 0.7544, 0.3283], ["Ga", 0.2522, 0.4991, 0.3312], ["Ga", 0.4995, 0.2481, 0.329], ["Ga", 0.748, 0.9979, 0.3335], ["Ga", 0.5019, 0.7524, 0.3338], ["Ga", 0.745, 0.4968, 0.3285], ["As", 0.125, 0.125, 0.2893], ["As", 0.375, 0.375, 0.2893], ["As", 0.125, 0.625, 0.2893], ["As", 0.375, 0.875, 0.2893], ["As", 0.625, 0.125, 0.2893], ["As", 0.875, 0.375, 0.2893], ["As", 0.625, 0.625, 0.2893], ["As", 0.875, 0.875, 0.2893], ["Ga", 0.0, 0.0, 0.2479], ["Ga", 0.25, 0.25, 0.2479], ["Ga", 0.0, 0.5, 0.2479], ["Ga", 0.25, 0.75, 0.2479], ["Ga", 0.5, 0.0, 0.2479], ["Ga", 0.75, 0.25, 0.2479], ["Ga", 0.5, 0.5, 0.2479], ["Ga", 0.75, 0.75, 0.2479], ["As", 0.125, 0.375, 0.2066], ["As", 0.375, 0.125, 0.2066], ["As", 0.125, 0.875, 0.2066], ["As", 0.375, 0.625, 0.2066], ["As", 0.625, 0.375, 0.2066], ["As", 0.875, 0.125, 0.2066], ["As", 0.625, 0.875, 0.2066], ["As", 0.875, 0.625, 0.2066], ["Ga", 0.0, 0.25, 0.1653], ["Ga", 0.25, 0.0, 0.1653], ["Ga", 0.0, 0.75, 0.1653], ["Ga", 0.25, 0.5, 0.1653], ["Ga", 0.5, 0.25, 0.1653], ["Ga", 0.75, 0.0, 0.1653], ["Ga", 0.5, 0.75, 0.1653], ["Ga", 0.75, 0.5, 0.1653], ["As", 0.125, 0.125, 0.124], ["As", 0.375, 0.375, 0.124], ["As", 0.125, 0.625, 0.124], ["As", 0.375, 0.875, 0.124], ["As", 0.625, 0.125, 0.124], ["As", 0.875, 0.375, 0.124], ["As", 0.625, 0.625, 0.124], ["As", 0.875, 0.875, 0.124], ["Ga", 0.9948, 0.0058, 0.0834], ["Ga", 0.2525, 0.2467, 0.081], ["Ga", 0.9964, 0.5046, 0.0823], ["Ga", 0.249, 0.7518, 0.0839], ["Ga", 0.5028, 0.9999, 0.0802], ["Ga", 0.7499, 0.249, 0.0807], ["Ga", 0.4996, 0.5001, 0.0822], ["Ga", 0.7482, 0.7537, 0.0818], ["As", 0.124, 0.3805, 0.0432], ["As", 0.3717, 0.1145, 0.0357], ["As", 0.12, 0.8772, 0.0442], ["As", 0.3734, 0.6327, 0.0428], ["As", 0.628, 0.3797, 0.0397], ["As", 0.8757, 0.1239, 0.0388], ["As", 0.6356, 0.8827, 0.0378], ["As", 0.8697, 0.6277, 0.0396], ["Ga", 0.9986, 0.2627, 0.0015], ["Ga", 0.2003, 0.0178, 0.9986], ["Ga", 0.9843, 0.7699, 0.0028], ["Ga", 0.2617, 0.4921, 0.0046], ["Ga", 0.4856, 0.2673, 0.0021], ["Ga", 0.7826, 0.9831, 0.992], ["Ga", 0.5141, 0.7422, 0.0032], ["Ga", 0.7289, 0.5258, 0.9961], ["O", 0.3526, 0.5726, 0.7268], ["O", 0.013, 0.97, 0.7394], ["O", 0.2195, 0.5262, 0.954], ["Ga", 0.0822, 0.0445, 0.511], ["Ti", 0.8755, 0.3848, 0.9382], ["O", 0.4166, 0.5623, 0.5107], ["O", 0.3589, 0.4022, 0.4372], ["Ti", 0.1096, 0.6016, 0.9266], ["Ti", 0.5657, 0.9325, 0.6052], ["O", 0.4277, 0.0113, 0.4672], ["O", 0.7483, 0.5904, 0.7683], ["Ti", 0.9783, 0.6784, 0.4684], ["Ti", 0.4735, 0.8014, 0.8311], ["O", 0.4091, 0.2726, 0.5048], ["Ti", 0.0731, 0.1291, 0.9298], ["O", 0.2327, 0.2579, 0.6688], ["O", 0.3239, 0.2957, 0.7376], ["O", 0.2148, 0.0708, 0.8021], ["O", 0.2508, 0.839, 0.7301], ["O", 0.954, 0.674, 0.5792], ["O", 0.629, 0.9425, 0.5572], ["O", 0.1479, 0.9694, 0.9475], ["Ti", 0.0577, 0.9961, 0.6012], ["Ti", 0.0217, 0.8866, 0.9239], ["Ga", 0.7052, 0.9017, 0.7826], ["O", 0.3846, 0.2921, 0.6028], ["O", 0.4935, 0.5248, 0.9212], ["Ti", 0.7322, 0.5612, 0.7178], ["Ti", 0.1145, 0.3211, 0.5385], ["Ga", 0.0934, 0.7176, 0.5569], ["O", 0.5823, 0.4439, 0.6329], ["O", 0.3136, 0.3626, 0.8965], ["O", 0.9002, 0.88, 0.9726], ["O", 0.5119, 0.7154, 0.8726], ["O", 0.3415, 0.0747, 0.7293], ["Ga", 0.2103, 0.655, 0.6362], ["O", 0.7511, 0.4229, 0.5175], ["O", 0.3537, 0.0572, 0.6567], ["O", 0.6706, 0.83, 0.7353], ["O", 0.1179, 0.3251, 0.5913], ["O", 0.2503, 0.174, 0.4533], ["O", 0.8688, 0.3782, 0.9905], ["O", 0.9537, 0.0273, 0.9159], ["O", 0.3693, 0.9186, 0.8457], ["O", 0.4648, 0.1379, 0.799], ["Ti", 0.5525, 0.6816, 0.9242], ["O", 0.6423, 0.6667, 0.5309], ["O", 0.2358, 0.9703, 0.509], ["Ti", 0.8001, 0.694, 0.5497], ["O", 0.8629, 0.6246, 0.505], ["Ga", 0.3797, 0.7255, 0.7379], ["O", 0.6071, 0.6253, 0.9823], ["O", 0.5458, 0.1043, 0.6117], ["O", 0.5817, 0.4885, 0.4609], ["Ti", 0.3629, 0.8635, 0.4828], ["Ti", 0.0685, 0.7354, 0.8507], ["O", 0.6898, 0.4093, 0.7142], ["Ti", 0.1009, 0.843, 0.7526], ["Ti", 0.4922, 0.0599, 0.8433], ["O", 0.3851, 0.0804, 0.5507], ["Ti", 0.2891, 0.9364, 0.5629], ["O", 0.0504, 0.6486, 0.6541], ["O", 0.8814, 0.5169, 0.7016], ["O", 0.7489, 0.2648, 0.6597], ["Ti", 0.8592, 0.3387, 0.693], ["Ti", 0.3313, 0.9077, 0.6836], ["O", 0.139, 0.1703, 0.8848], ["O", 0.7843, 0.0362, 0.772], ["O", 0.5249, 0.2651, 0.946], ["O", 0.1731, 0.1796, 0.5233], ["O", 0.1283, 0.1565, 0.9842], ["O", 0.9188, 0.5197, 0.4481], ["Ti", 0.3182, 0.1727, 0.7781], ["O", 0.9763, 0.5131, 0.9178], ["O", 0.9821, 0.0334, 0.555], ["O", 0.7706, 0.5198, 0.9425], ["O", 0.136, 0.4715, 0.715], ["Ga", 0.597, 0.3372, 0.6758], ["O", 0.0713, 0.731, 0.9577], ["O", 0.7056, 0.6552, 0.4521], ["Ga", 0.3526, 0.4188, 0.493], ["O", 0.4923, 0.7712, 0.4685], ["O", 0.8036, 0.7627, 0.6699], ["Ti", 0.0998, 0.2582, 0.6396], ["Ti", 0.3901, 0.1267, 0.6029], ["O", 0.9639, 0.3055, 0.5188], ["O", 0.0968, 0.6349, 0.428], ["O", 0.6275, 0.1379, 0.4374], ["Ti", 0.7793, 0.0055, 0.5577], ["Ga", 0.0316, 0.5851, 0.7049], ["Ti", 0.6471, 0.8082, 0.685], ["O", 0.972, 0.8725, 0.6253], ["O", 0.1436, 0.8625, 0.5735], ["O", 0.9523, 0.7474, 0.8928], ["O", 0.7913, 0.3258, 0.4535], ["Ga", 0.2101, 0.9496, 0.8358], ["O", 0.0796, 0.7218, 0.504], ["O", 0.0289, 0.7148, 0.736], ["O", 0.7014, 0.0703, 0.9561], ["Ti", 0.2697, 0.2443, 0.8637], ["O", 0.5474, 0.1827, 0.685], ["Ti", 0.8832, 0.0707, 0.7341], ["Ti", 0.8235, 0.6359, 0.9055], ["Ti", 0.6922, 0.1018, 0.6553], ["Ti", 0.9155, 0.7305, 0.6325], ["O", 0.6236, 0.6298, 0.6815], ["Ti", 0.8147, 0.2774, 0.506], ["O", 0.8008, 0.0491, 0.6896], ["O", 0.2833, 0.5154, 0.6506], ["O", 0.4647, 0.7791, 0.9529], ["O", 0.4296, 0.3728, 0.6783], ["O", 0.7679, 0.1371, 0.5262], ["O", 0.7666, 0.2876, 0.9147], ["Ti", 0.5607, 0.6423, 0.4873], ["O", 0.457, 0.8172, 0.6991], ["O", 0.7097, 0.7343, 0.9187], ["O", 0.7771, 0.5852, 0.8589], ["O", 0.7561, 0.6353, 0.6027], ["O", 0.6111, 0.1124, 0.8754], ["O", 0.1676, 0.6442, 0.8781], ["O", 0.4325, 0.7313, 0.7872], ["O", 0.031, 0.1141, 0.6363], ["Ti", 0.6105, 0.6152, 0.6239], ["O", 0.9843, 0.6403, 0.8184], ["O", 0.0002, 0.0356, 0.467], ["O", 0.4089, 0.9166, 0.6002], ["O", 0.2177, 0.6355, 0.581], ["O", 0.2156, 0.0536, 0.5955], ["O", 0.9014, 0.2346, 0.7294], ["O", 0.7664, 0.0446, 0.6086], ["O", 0.9073, 0.8084, 0.4391], ["O", 0.5814, 0.92, 0.8182], ["O", 0.4564, 0.579, 0.5963], ["Ti", 0.7669, 0.4988, 0.4711], ["Ti", 0.3735, 0.1878, 0.6937], ["O", 0.1383, 0.8242, 0.806], ["Ti", 0.6542, 0.1778, 0.9218], ["O", 0.6139, 0.9533, 0.6614], ["O", 0.2769, 0.2912, 0.8144], ["O", 0.2043, 0.4289, 0.5143], ["O", 0.2575, 0.8035, 0.6529], ["O", 0.3787, 0.133, 0.8725], ["Ti", 0.2887, 0.4413, 0.7081], ["Ga", 0.3666, 0.6422, 0.5559], ["O", 0.9964, 0.2683, 0.9433], ["O", 0.3575, 0.7942, 0.5353], ["O", 0.265, 0.8094, 0.4489], ["O", 0.112, 0.8913, 0.8748], ["Ti", 0.4127, 0.4319, 0.6265], ["O", 0.3741, 0.3831, 0.9862], ["O", 0.5812, 0.772, 0.6245], ["Ti", 0.8248, 0.6489, 0.8118], ["Ti", 0.4184, 0.397, 0.9333], ["Ti", 0.3324, 0.1386, 0.4972], ["O", 0.7979, 0.8, 0.8102], ["O", 0.9829, 0.3462, 0.6614], ["O", 0.8266, 0.8454, 0.545]]}, "structure_after_r2scan": {"lattice_angstrom": [[11.336, 0.0, 0.0], [0.0, 11.336, 0.0], [0.0, 0.0, 34.292]], "sites_fractional": [["Ga", 0.9832, 0.9549, 0.4233], ["Ga", 0.2783, 0.2688, 0.4147], ["Ga", 0.0075, 0.5147, 0.4022], ["Ga", 0.2225, 0.7206, 0.4083], ["Ga", 0.5161, 0.0345, 0.4224], ["Ga", 0.7327, 0.2256, 0.4144], ["Ga", 0.4976, 0.4655, 0.416], ["Ga", 0.7641, 0.7471, 0.4143], ["As", 0.1276, 0.3655, 0.3734], ["As", 0.382, 0.1268, 0.3731], ["As", 0.1211, 0.8748, 0.3727], ["As", 0.3814, 0.6146, 0.3757], ["As", 0.6288, 0.3655, 0.3712], ["As", 0.8782, 0.1082, 0.3784], ["As", 0.6216, 0.8775, 0.3804], ["As", 0.8682, 0.6279, 0.3649], ["Ga", 0.9953, 0.2399, 0.333], ["Ga", 0.2507, 0.0023, 0.3321], ["Ga", 0.0011, 0.7545, 0.3288], ["Ga", 0.2516, 0.4975, 0.3316], ["Ga", 0.4998, 0.2476, 0.3296], ["Ga", 0.7476, 0.9967, 0.3338], ["Ga", 0.5012, 0.7507, 0.334], ["Ga", 0.7446, 0.4956, 0.3288], ["As", 0.125, 0.125, 0.2893], ["As", 0.375, 0.375, 0.2893], ["As", 0.125, 0.625, 0.2893], ["As", 0.375, 0.875, 0.2893], ["As", 0.625, 0.125, 0.2893], ["As", 0.875, 0.375, 0.2893], ["As", 0.625, 0.625, 0.2893], ["As", 0.875, 0.875, 0.2893], ["Ga", 0.0, 0.0, 0.2479], ["Ga", 0.25, 0.25, 0.2479], ["Ga", 0.0, 0.5, 0.2479], ["Ga", 0.25, 0.75, 0.2479], ["Ga", 0.5, 0.0, 0.2479], ["Ga", 0.75, 0.25, 0.2479], ["Ga", 0.5, 0.5, 0.2479], ["Ga", 0.75, 0.75, 0.2479], ["As", 0.125, 0.375, 0.2066], ["As", 0.375, 0.125, 0.2066], ["As", 0.125, 0.875, 0.2066], ["As", 0.375, 0.625, 0.2066], ["As", 0.625, 0.375, 0.2066], ["As", 0.875, 0.125, 0.2066], ["As", 0.625, 0.875, 0.2066], ["As", 0.875, 0.625, 0.2066], ["Ga", 0.0, 0.25, 0.1653], ["Ga", 0.25, 0.0, 0.1653], ["Ga", 0.0, 0.75, 0.1653], ["Ga", 0.25, 0.5, 0.1653], ["Ga", 0.5, 0.25, 0.1653], ["Ga", 0.75, 0.0, 0.1653], ["Ga", 0.5, 0.75, 0.1653], ["Ga", 0.75, 0.5, 0.1653], ["As", 0.125, 0.125, 0.124], ["As", 0.375, 0.375, 0.124], ["As", 0.125, 0.625, 0.124], ["As", 0.375, 0.875, 0.124], ["As", 0.625, 0.125, 0.124], ["As", 0.875, 0.375, 0.124], ["As", 0.625, 0.625, 0.124], ["As", 0.875, 0.875, 0.124], ["Ga", 0.9963, 0.005, 0.083], ["Ga", 0.2516, 0.2473, 0.0809], ["Ga", 0.9965, 0.5053, 0.0821], ["Ga", 0.2503, 0.7507, 0.0835], ["Ga", 0.5022, 0.0002, 0.0798], ["Ga", 0.7483, 0.2501, 0.081], ["Ga", 0.4988, 0.501, 0.082], ["Ga", 0.7489, 0.7527, 0.0814], ["As", 0.1254, 0.3827, 0.0428], ["As", 0.3707, 0.1166, 0.0352], ["As", 0.1213, 0.8757, 0.0435], ["As", 0.3745, 0.6319, 0.0416], ["As", 0.6276, 0.3816, 0.0397], ["As", 0.8762, 0.1268, 0.0395], ["As", 0.6352, 0.8815, 0.0376], ["As", 0.8709, 0.6275, 0.0388], ["Ga", 0.9961, 0.2678, 0.0019], ["Ga", 0.1996, 0.0187, 0.9985], ["Ga", 0.9831, 0.7723, 0.0019], ["Ga", 0.2627, 0.4922, 0.0028], ["Ga", 0.4862, 0.2695, 0.0018], ["Ga", 0.7837, 0.9842, 0.9938], ["Ga", 0.5188, 0.7374, 0.0019], ["Ga", 0.734, 0.5217, 0.9945], ["O", 0.3615, 0.5795, 0.7237], ["O", 0.0266, 0.9754, 0.7362], ["O", 0.208, 0.5359, 0.9546], ["Ga", 0.0838, 0.0319, 0.5133], ["Ti", 0.8769, 0.3883, 0.9362], ["O", 0.4207, 0.5527, 0.5112], ["O", 0.3637, 0.3952, 0.4388], ["Ti", 0.1071, 0.6094, 0.9241], ["Ti", 0.5789, 0.9309, 0.6049], ["O", 0.4279, 0.0044, 0.4689], ["O", 0.7616, 0.6018, 0.7618], ["Ti", 0.9778, 0.6754, 0.4681], ["Ti", 0.4724, 0.809, 0.8296], ["O", 0.4118, 0.2612, 0.5081], ["Ti", 0.0712, 0.1328, 0.9311], ["O", 0.2364, 0.2489, 0.6736], ["O", 0.3475, 0.3133, 0.74], ["O", 0.2336, 0.108, 0.8144], ["O", 0.2656, 0.8493, 0.7215], ["O", 0.9585, 0.6617, 0.58], ["O", 0.6263, 0.9399, 0.5551], ["O", 0.1451, 0.9723, 0.9468], ["Ti", 0.0541, 0.9802, 0.6042], ["Ti", 0.0194, 0.8919, 0.9229], ["Ga", 0.7045, 0.9045, 0.7818], ["O", 0.3853, 0.2824, 0.6035], ["O", 0.4956, 0.5222, 0.9184], ["Ti", 0.7557, 0.5761, 0.7109], ["Ti", 0.1202, 0.3095, 0.5404], ["Ga", 0.0938, 0.7087, 0.5559], ["O", 0.5889, 0.436, 0.6294], ["O", 0.3091, 0.3558, 0.8994], ["O", 0.8992, 0.884, 0.9729], ["O", 0.5114, 0.7204, 0.8705], ["O", 0.3471, 0.0962, 0.738], ["Ga", 0.2068, 0.6297, 0.632], ["O", 0.756, 0.4164, 0.5196], ["O", 0.3595, 0.0542, 0.6615], ["O", 0.6658, 0.8326, 0.7344], ["O", 0.129, 0.309, 0.5933], ["O", 0.2533, 0.1713, 0.4556], ["O", 0.8626, 0.3832, 0.989], ["O", 0.9508, 0.0333, 0.9165], ["O", 0.3724, 0.9272, 0.8459], ["O", 0.4833, 0.1583, 0.8026], ["Ti", 0.554, 0.6795, 0.9219], ["O", 0.6457, 0.6529, 0.5337], ["O", 0.2386, 0.9588, 0.5127], ["Ti", 0.8037, 0.6816, 0.5512], ["O", 0.8666, 0.6167, 0.5059], ["Ga", 0.3822, 0.7331, 0.735], ["O", 0.6113, 0.6213, 0.9809], ["O", 0.5479, 0.1014, 0.6138], ["O", 0.5877, 0.4805, 0.4622], ["Ti", 0.3663, 0.8565, 0.4854], ["Ti", 0.0707, 0.7479, 0.8482], ["O", 0.7073, 0.4185, 0.707], ["Ti", 0.1205, 0.8512, 0.748], ["Ti", 0.4985, 0.0671, 0.8448], ["O", 0.3849, 0.0648, 0.5549], ["Ti", 0.2911, 0.9248, 0.5667], ["O", 0.0533, 0.6309, 0.6531], ["O", 0.9029, 0.5059, 0.7039], ["O", 0.7566, 0.2569, 0.6578], ["Ti", 0.8661, 0.3355, 0.6922], ["Ti", 0.3487, 0.8858, 0.6671], ["O", 0.1408, 0.1721, 0.8869], ["O", 0.795, 0.0316, 0.771], ["O", 0.5318, 0.2617, 0.9462], ["O", 0.1759, 0.1658, 0.526], ["O", 0.1229, 0.1553, 0.9858], ["O", 0.9173, 0.5159, 0.4479], ["Ti", 0.3385, 0.2027, 0.783], ["O", 0.9759, 0.5184, 0.9148], ["O", 0.9837, 0.0212, 0.5577], ["O", 0.7726, 0.5218, 0.9395], ["O", 0.1489, 0.4672, 0.7176], ["Ga", 0.6076, 0.3365, 0.6741], ["O", 0.0643, 0.7375, 0.9553], ["O", 0.7069, 0.6508, 0.4539], ["Ga", 0.3584, 0.4075, 0.4941], ["O", 0.498, 0.7667, 0.4724], ["O", 0.8116, 0.7184, 0.6776], ["Ti", 0.107, 0.2449, 0.6418], ["Ti", 0.3912, 0.1182, 0.6063], ["O", 0.9699, 0.2979, 0.5207], ["O", 0.0969, 0.6311, 0.4287], ["O", 0.626, 0.1356, 0.4388], ["Ti", 0.7797, 0.9956, 0.5573], ["Ga", 0.0468, 0.5814, 0.7063], ["Ti", 0.6414, 0.802, 0.685], ["O", 0.9636, 0.8559, 0.628], ["O", 0.1427, 0.8508, 0.5753], ["O", 0.9528, 0.7533, 0.8895], ["O", 0.795, 0.3192, 0.4558], ["Ga", 0.2138, 0.9634, 0.8357], ["O", 0.0788, 0.7219, 0.5036], ["O", 0.0526, 0.7185, 0.7334], ["O", 0.704, 0.0718, 0.9576], ["Ti", 0.2727, 0.2388, 0.8635], ["O", 0.5593, 0.1809, 0.687], ["Ti", 0.8911, 0.0687, 0.7327], ["Ti", 0.8265, 0.6365, 0.9018], ["Ti", 0.6919, 0.1001, 0.6573], ["Ti", 0.9159, 0.7092, 0.6336], ["O", 0.6175, 0.6237, 0.6782], ["Ti", 0.8195, 0.2725, 0.5082], ["O", 0.8052, 0.0417, 0.6893], ["O", 0.2842, 0.4984, 0.6493], ["O", 0.469, 0.7758, 0.9516], ["O", 0.4403, 0.3696, 0.6771], ["O", 0.7724, 0.1314, 0.528], ["O", 0.7723, 0.2859, 0.9135], ["Ti", 0.5663, 0.6352, 0.4888], ["O", 0.4655, 0.8002, 0.6922], ["O", 0.7109, 0.7318, 0.9157], ["O", 0.7833, 0.5826, 0.8548], ["O", 0.7658, 0.6235, 0.6053], ["O", 0.6218, 0.106, 0.8762], ["O", 0.1672, 0.6552, 0.8759], ["O", 0.4303, 0.7436, 0.7846], ["O", 0.0321, 0.102, 0.6383], ["Ti", 0.613, 0.6085, 0.6232], ["O", 0.9886, 0.6573, 0.8137], ["O", 0.0029, 0.0266, 0.4692], ["O", 0.4128, 0.9105, 0.6093], ["O", 0.2152, 0.6165, 0.5774], ["O", 0.2172, 0.0341, 0.6013], ["O", 0.905, 0.2328, 0.7292], ["O", 0.7575, 0.0237, 0.6085], ["O", 0.9063, 0.8049, 0.4401], ["O", 0.581, 0.9272, 0.8169], ["O", 0.4552, 0.5762, 0.5976], ["Ti", 0.7694, 0.4917, 0.4724], ["Ti", 0.3792, 0.1866, 0.6981], ["O", 0.1499, 0.8433, 0.8025], ["Ti", 0.6607, 0.1756, 0.9222], ["O", 0.6161, 0.9478, 0.6627], ["O", 0.2971, 0.3185, 0.8183], ["O", 0.2102, 0.4155, 0.5158], ["O", 0.257, 0.7777, 0.6458], ["O", 0.3904, 0.1401, 0.8765], ["Ti", 0.3011, 0.4444, 0.7079], ["Ga", 0.368, 0.6315, 0.5556], ["O", 0.0001, 0.2764, 0.9447], ["O", 0.3632, 0.7875, 0.5396], ["O", 0.2706, 0.8006, 0.4513], ["O", 0.1092, 0.9012, 0.8725], ["Ti", 0.418, 0.4231, 0.6257], ["O", 0.3771, 0.3863, 0.9837], ["O", 0.601, 0.7719, 0.621], ["Ti", 0.829, 0.6522, 0.8085], ["Ti", 0.4262, 0.3904, 0.9312], ["Ti", 0.3329, 0.1297, 0.4986], ["O", 0.79, 0.8002, 0.8107], ["O", 0.9914, 0.3385, 0.6604], ["O", 0.8257, 0.8344, 0.5469]]}, "definitions": "The barrier for holes is the channel's valence edge less the insulator's, and that for electrons is the insulator's conduction edge less the channel's. By our own rule, the glass's valence edge passes over one filled level for every 20 anions, which in oxides usually puts it 0.2 to 0.7 eV under the highest, and with nitrogen can put it further. Its conduction edge passes over up to as many empty levels that are spread over fewer than ten atoms.", "run_times": ["r²SCAN and HSE06 on the channel's crystal in our DFT code (8 atoms): 46 s on 16 vCPUs (Intel Xeon).", "melt, quench and vibrations of the glass with PET-MAD, 6 runs (116 atoms): 2,723 to 2,980 s each on 4 vCPUs (AMD EPYC).", "r²SCAN relaxation of the glass in our DFT code, 6 runs (116 atoms): 163 to 1,344 s each on 16 vCPUs (AMD EPYC).", "levels of the glass in our DFT code, once with HSE06 and twice with dielectric-dependent PBE0, 6 runs (116 atoms): 419 to 991 s each on 16 vCPUs (AMD EPYC, Intel Xeon).", "melt and quench of the insulator on the channel with PET-MAD, 10 runs (245 atoms): 866 to 1,186 s each on 16 vCPUs (Intel Xeon).", "r²SCAN relaxation of the stack in our DFT code, 10 runs (245 atoms): 267 to 731 s each on 16 vCPUs (Intel Xeon)."]}